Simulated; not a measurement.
{"formula": "La3MgAlS7", "space_group": "P6_3", "property": "quasiparticle band gap", "method": {"name": "G₀W₀ from r²SCAN, without phonons or spin–orbit coupling, but for the values that name the coupling", "program": "dft", "known_error": "In our tests on 44 semiconductors without heavy atoms, none an oxide, G₀W₀ from r²SCAN missed the measured band gap by 0.15 eV on average, and was more often too wide."}, "notes": ["For the gap with spin–orbit coupling, each band edge is moved as the coupling moves it in r²SCAN.", "Excitons absorb light below this gap: by some tens of meV in a covalent semiconductor, by up to several tenths of an eV in an oxide, and by 1 to 4 eV where molecular ions or separate groups, such as NO₂⁻ or VO₄³⁻, hold them.", "The DFT code gives the quasiparticle levels, and our own scripts extrapolate them in plane waves and k-points and interpolate them onto a denser mesh of k-points."], "structure": {"cell": {"a": 10.251, "c": 6.116}, "sites": [["La", "6c", 0.1396, 0.376, 0], ["Mg", "2a", 0, 0, 0.2909], ["Al", "2b", "1/3", "2/3", 0.4201], ["S", "2b", "1/3", "2/3", 0.7834], ["S", "6c", 0.0886, 0.234, 0.5473], ["S", "6c", 0.1031, 0.5833, 0.2743]], "relaxed_in": "r²SCAN", "starting_structure": "a calculated one from the Materials Project"}, "values": {"quasiparticle_weight_at_valence_top": 0.77, "quasiparticle_weight_at_conduction_bottom": 0.78, "gap_between_the_same_states_in_r²SCAN_eV": 2.78, "gap_between_the_same_states_with_bare_exchange_eV": 10.8}, "ground_state": {"method": "r²SCAN", "program": "dft", "energy_above_hull_meV_per_atom": 0, "band_gap_eV": 2.78, "magnetic_order": "none"}, "notes_on_the_results": {"notes": ["On 48 k-points, with the screening and the empty bands cut off at 100 eV, G₀W₀'s gap is an unconverged 4.09 eV. Extrapolating the mesh, from 16 and 48 points, changes that by 0.00 eV. Extrapolating the basis, by runs with harder PAW files and cutoffs of up to 260 eV on a coarser mesh, and by a remainder that is fitted to higher cutoffs in small cells, changes it by +0.09 eV. The numerical error is about ±0.11 eV, mostly from carrying the basis's effect from the coarser mesh to the edge states."]}, "run_times": {"this_property": ["G₀W₀@r²SCAN quasiparticle energies with their ground state, 3 runs (24 atoms): from 63 s (2×2×2 k-mesh, 1,352 bands, 100 eV screening cutoff) to 4.7 min (16 k-points, 1,352 bands, 100 eV screening cutoff) on 16 vCPUs (AMD EPYC), summing to 7.5 min.", "G₀W₀@r²SCAN quasiparticle energies with their ground state, 2 runs (24 atoms, 2 k-points): 49 s (1,352 bands, 100 eV screening cutoff) and 1.7 min (1,456 bands, 105 eV screening cutoff) on 4 vCPUs (AMD EPYC).", "G₀W₀@r²SCAN quasiparticle energies with their ground state, 2 runs (24 atoms): 3.0 min (2 k-points, 5,395 bands, 260 eV screening cutoff) and 12 min (48 k-points, 1,352 bands, 100 eV screening cutoff) on 60 vCPUs (Intel Xeon).", "r²SCAN single point with band energies, 2 runs (24 atoms, 36 k-points): 16 s (bands at 2 k-points) and 29 s (bands at 6 k-points) on 4 vCPUs (AMD EPYC).", "r²SCAN+SOC single point with band energies (24 atoms, 36 k-points, with a search for the band edges over many further k-points): 47 s on 16 vCPUs (AMD EPYC).", "Together these used 17 vCPU-hours."]}}